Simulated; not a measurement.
{"formula": "Lu2Ti2O7", "space_group": "C2/m", "property": "Seebeck coefficient against doping and temperature", "of": {"carriers": "holes"}, "method": {"name": "Boltzmann equation at a constant relaxation time, on HSE06's bands with spin–orbit coupling", "program": "The DFT code and BoltzTraP2 26.3.1", "known_error": "In our only tests with gaps over 1 eV in r²SCAN, on three oxides and TiCoSb, whose gaps reach 2.2 eV, it fell short of all 14 measured coefficients, typically by a third. Our tests had bands that were fitted to HSE06's levels at fewer k-points."}, "notes": ["Each mass is that of one parabolic band with as many holes and the same conductivity or Seebeck coefficient.", "The values without an axis are for grains of all orientations side by side. In so low a symmetry the axes are the conductivity's principal ones, which are found anew at each doping and temperature.", "While one sign of carrier conducts, the coefficient depends on how the relaxation time changes with energy, and not on its length. The second set of values has scattering in proportion to the density of states, which in doped crystals missed measurements by more, nearly always falling short, and sometimes had the wrong sign.", "Doping only moves the Fermi level in the static crystal's bands, which is crude at 10²¹ per cm³. Phonon drag and polarons are left out, and whether the crystal can be so doped or so heated isn't calculated.", "The remaining notes are on the crystal's structure and ground state.", "In a wide-gap oxide of Ti, V, Nb, Ta, Mo or W, the gap in r²SCAN is typically 0 to 15% below the measured edge of absorption, by our tests."], "caution": "Some of these results are doubtful; see the notes after them.", "values": {"net_doping_per_cm3": [1e+18, 1e+19, 1e+20, 1e+21], "seebeck_coefficient_microvolt_per_K": {"300 K": [653, 455, 267, 118], "600 K": [769, 571, 374, 189], "900 K": [826, 628, 430, 237]}, "seebeck_coefficient_with_scattering_by_density_of_states_microvolt_per_K": {"300 K": [549, 353, 170, 34], "600 K": [674, 476, 280, 103], "900 K": [746, 547, 350, 162]}, "seebeck_coefficient_by_axis_microvolt_per_K": {"best conducting": {"300 K": [654, 457, 272, 124], "600 K": [772, 574, 377, 190], "900 K": [826, 628, 430, 236]}, "second": {"300 K": [652, 455, 264, 110], "600 K": [764, 566, 369, 185], "900 K": [823, 624, 427, 234]}, "third": {"300 K": [647, 450, 261, 115], "600 K": [770, 571, 375, 193], "900 K": [834, 636, 438, 247]}}, "conductivity_over_relaxation_time_1e18_per_ohm_m_s": {"300 K": [0.017, 0.17, 1.6, 14], "600 K": [0.011, 0.11, 1.1, 9.1], "900 K": [0.0073, 0.073, 0.73, 6.6]}, "conductivity_over_relaxation_time_by_axis_1e18_per_ohm_m_s": {"best conducting": {"300 K": [0.026, 0.26, 2.5, 22], "600 K": [0.017, 0.17, 1.7, 15], "900 K": [0.012, 0.12, 1.1, 11]}, "second": {"300 K": [0.017, 0.17, 1.6, 13], "600 K": [0.01, 0.1, 1.0, 8.7], "900 K": [0.0069, 0.069, 0.69, 6.2]}, "third": {"300 K": [0.008, 0.08, 0.78, 6.1], "600 K": [0.005, 0.05, 0.49, 4.2], "900 K": [0.0035, 0.035, 0.34, 3.2]}}, "fermi_level_below_the_valence_band_top_eV": {"300 K": [-0.12, -0.06, 0.0, 0.09], "600 K": [-0.33, -0.21, -0.09, 0.04], "900 K": [-0.57, -0.39, -0.21, -0.02]}, "conductivity_mass_in_electron_masses": {"300 K": [1.7, 1.7, 1.7, 2.1], "600 K": [2.6, 2.6, 2.7, 3.1], "900 K": [3.8, 3.8, 3.9, 4.2]}, "seebeck_mass_in_electron_masses": {"300 K": [3.4, 3.5, 3.6, 4.4], "600 K": [4.2, 4.2, 4.2, 4.4], "900 K": [4.4, 4.4, 4.4, 4.4]}, "highest_power_factor_over_relaxation_time_1e10_W_per_m_K2_s": {"300 K": 19, "600 K": 33, "900 K": 37}, "doping_at_that_power_factor_per_cm3": {"300 K": 8e+20, "600 K": 1e+21, "900 K": 1e+21}, "seebeck_coefficient_at_that_power_factor_microvolt_per_K": {"300 K": 131, "600 K": 189, "900 K": 237}, "gap_of_these_bands_eV": 5.54}, "structure": {"cell": {"a": 6.604, "b": 9.221, "c": 5.217, "beta": 100.91}, "sites": [["Lu", "4g", 0, 0.3115, 0], ["Ti", "4i", 0.2488, 0, 0.3995], ["O", "2c", 0, 0, 0.5], ["O", "4i", 0.4271, 0, 0.7246], ["O", "8j", 0.2315, 0.1658, 0.2053]], "relaxed_in": "r²SCAN", "starting_structure": "a calculated one from the Alexandria database"}, "ground_state": {"method": "r²SCAN", "program": "dft", "energy_above_hull_meV_per_atom": 21, "magnetic_order": "none"}, "notes_on_the_results": {"notes": ["HSE06's levels were calculated at every k-point. A rough fit to them, from r²SCAN's bands, served only to choose the first of those k-points.", "The bands have a gap of 5.54 eV, against a gap of 4.01 eV in r²SCAN with spin–orbit coupling.", "Within 0.3 eV of their top, the valence bands have maxima at the zone-boundary point k = (0, 1, 0.5) (one valley), at the zone-boundary point k = (0, 1, 0) (one valley, 0.02 eV lower), at the zone-boundary point k = (0.5, 0.5, −0.5) (2 valleys, 0.07 eV lower), at a point near k = (0.42, 0, −0.01) (2 valleys, 0.15 eV lower) and further off at other points. Here k is in the reciprocal axes of the conventional cell. Valleys with a barrier of under 15 meV between them count as one. Where two bands cross, the interpolation can make the crossing look like a valley.", "The sums count the calculated bands' states within 1.2 eV of the band edges, with BoltzTraP2's limit on the Fermi function's argument (fd._FD_XMAX) set to 60. For the second set, our script finds the mean squared velocity at each energy in bins of 0.005 meV, on up to eight randomly shifted k-meshes.", "BoltzTraP2 interpolated the bands from 284 k-points that symmetry leaves distinct, and misses further points near the edges by about 1 meV. As a check, the sums were repeated with those further points in the interpolation, with other random shifts. That changes the given tables of Seebeck coefficients and conductivities by 1% or less, with a coefficient's size taken as at least 86 μV/K and at most 500.", "The highest power factor is sought among the dopings of 10¹⁷ to 10²¹ per cm³ that give the coefficient the carriers' own sign, and leave the Fermi level within 0.5 eV of the gap. At 600 and 900 K it is still rising at one of those limits.", "The remaining notes are on the crystal's structure and ground state.", "The crystal lies 21 meV per atom above another structure of this formula, one built by analogy with a form of Tb₂Ti₂O₇, in space group P2_1."]}, "run_times": {"this_property": ["r²SCAN+SOC single point with band energies, 6 runs (11 atoms, 64 k-points): from 10 s (bands at 11 k-points) to 29 s (bands at 62 k-points) on 16 vCPUs (AMD EPYC), summing to 2.0 min.", "Gaussian-process model of a hybrid's correction to the bands, 5 runs: 1 to 4 s each on 4 vCPUs (AMD EPYC), summing to 12 s.", "HSE06+SOC single point with band energies, 4 runs (11 atoms, 24 k-points, light settings): from 63 s (bands at 13 k-points) to 73 s (bands at 18 k-points) on 16 vCPUs (AMD EPYC), summing to 4.5 min.", "HSE06+SOC single point with band energies, 4 runs (11 atoms, 24 k-points, light settings): from 3.3 min (bands at 5 k-points) to 21 min (bands at 158 k-points) on 16 vCPUs (Intel Xeon), summing to 50 min.", "BoltzTraP2, band interpolation and Boltzmann transport, 2 runs (11 atoms, 13 bands): 32 s (324 irreducible k-points) and 44 s (284 irreducible k-points) on 4 vCPUs (AMD EPYC).", "BoltzTraP2, band interpolation and search for valleys (11 atoms, 13 bands, 284 irreducible k-points): 4 s on 4 vCPUs (AMD EPYC).", "Together these used 15 vCPU-hours."]}}